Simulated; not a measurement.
{"formula": "AgIn2SbO6", "space_group": "R3", "property": "band gap", "method": {"name": "HSE06, without phonons or spin–orbit coupling, but for the values that name the coupling", "program": "dft", "known_error": "In our tests on 80 compounds of Cu or Ag, HSE06 missed the measured gap by 0.35 eV on average, and was usually too narrow."}, "notes": ["The change that spin–orbit coupling makes to the gap is from HSE06 made self-consistent with it.", "Coordinates of k are in the reciprocal axes of the conventional cell."], "structure": {"cell": {"a": 5.526, "c": 14.791}, "sites": [["Ag", "3a", 0, 0, 0], ["In", "3a", 0, 0, 0.2295], ["In", "3a", 0, 0, 0.7444], ["Sb", "3a", 0, 0, 0.5409], ["O", "9b", 0.0205, 0.346, 0.1433], ["O", "9b", 0.0845, 0.7122, 0.2973]], "relaxed_in": "r²SCAN", "starting_structure": "a calculated one from the Alexandria database"}, "values": {"band_gap_eV": 1.54, "gap_type": "indirect", "valence_top_at": "zone-boundary point k = (0.5, 0, 0.5)", "conduction_bottom_at": "Γ", "least_direct_gap_eV": 1.64, "least_direct_gap_at": "Γ", "band_gap_with_spin_orbit_eV": 1.46, "least_direct_gap_with_spin_orbit_eV": 1.54}, "ground_state": {"method": "r²SCAN", "program": "dft", "energy_above_hull_meV_per_atom": 66, "band_gap_eV": 0.43, "band_gap_with_spin_orbit_eV": 0.36, "magnetic_order": "none"}, "run_times": {"this_property": ["HSE06 single point with band energies, 2 runs (10 atoms): 14 s (3×3×3 k-mesh, bands at 2 k-points) and 34 s (5×5×5 k-mesh, bands at 5 k-points) on 16 vCPUs (AMD EPYC).", "HSE06+SOC single point with band energies (10 atoms, 3×3×3 k-mesh, bands at 2 k-points): 80 s on 16 vCPUs (AMD EPYC).", "Together these used 34 vCPU-minutes."]}}